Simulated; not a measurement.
{"formula": "EuOs4Sb12", "space_group": "Im-3", "property": "sound speeds, the Debye temperature, and rough estimates of the thermal conductivity", "method": {"name": "Christoffel's equation for sound, starting from the crystal as relaxed in PBE", "program": "dft", "run_in": "PBE", "by_quantity": ["Debye temperature, longitudinal speed of sound, transverse speed of sound: PBE, from the elastic constants"], "in_general": "The elastic constants, from strained cells in the ground state's own method, give the speeds and the Debye temperature. Cahill's model gives the conductivity of a glass, and Slack's formula a rough one for the crystal, with no scattering calculated and the anharmonicity guessed from Poisson's ratio. In our test on 51 measured crystals, with r²SCAN's elastic constants, Slack's was typically off by a factor of 2.6, either way. The ground state's own program gives the stresses. Our own scripts fit the elastic constants to them, and apply the published formulas."}, "values": {"longitudinal_sound_speed_of_a_polycrystal_in_km/s": 4.12, "shear_sound_speed_of_a_polycrystal_in_km/s": 2.23, "Debye_mean_of_the_sound_speeds_in_km/s": 2.47, "highest_sound_speed_in_any_direction_in_km/s": 4.45, "lowest_sound_speed_in_any_direction_in_km/s": 1.97, "acoustic_impedance_of_a_polycrystal_in_MRayl": 38.7, "Debye_temperature_from_the_elastic_constants_in_K": 252, "least_lattice_thermal_conductivity_at_300_K_by_Cahill's_model_in_W/(m_K)": 0.53, "lattice_thermal_conductivity_at_300_K_by_Slack's_formula_in_W/(m_K)": null}, "structure": {"cell": {"a": 9.433}, "sites": [["Eu", "2a", 0, 0, 0], ["Os", "8c", 0.25, 0.25, 0.25], ["Sb", "24g", 0, 0.1571, 0.3401]], "relaxed_in": "PBE", "starting_structure": "a calculated one from the Materials Project"}, "notes_on_the_results": {"notes": ["Sound, from the elastic constants by the DFT code's PBE: in a polycrystal 4.12 km/s lengthwise and 2.23 in shear, from a bulk modulus of 96.8 GPa, a shear modulus of 46.7 GPa and a density of 9.39 g/cm³. Its acoustic impedance is 38.7 MRayl.", "The three waves' speeds in km/s are 4.45, 1.97 and 1.97 along a. Over all directions they range from 1.97 to 4.45.", "Debye temperature: 252 K, from a mean speed of 2.47 km/s, which is over the single crystal's directions and weights the slowest waves most.", "Cahill's model gives 0.53 W/(m K) at 300 K for the conductivity that its lattice would have as a glass, which is roughly the least that it could have.", "In PBE it is a metal, whose electrons carry and scatter heat, so Slack's estimate is left out."]}, "run_times": {"this_calculation": ["PBE relaxation in a fixed cell for the elastic constants, 3 runs (17 atoms, 9×9×9 k-mesh, spin-polarised): from 61 s (3 steps) to 9.4 min (5 steps) on 16 vCPUs (AMD EPYC), summing to 18 min."]}}